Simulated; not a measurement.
{"formula": "SrBeNpN3", "space_group": "P2_1/m", "property": "refractive index and optical absorption", "method": {"name": "r²SCAN by independent particles, moved to HSE06's gap, without excitons, local fields, phonons or spin–orbit coupling", "program": "dft", "known_error": "We have no test on magnets, and in our tests on 54 other crystals with direct gaps over 1.2 eV, it missed the refractive index measured below the gap by 3% on average."}, "notes": ["Spin–orbit coupling, which is left out, splits a partly filled f shell, and may change the gap and this spectrum markedly.", "The onsets share the error of HSE06's gap. We have no test on such magnets, and in our tests on four magnetic dioxides of actinides HSE06 missed the measured gap by 0.3 eV on average.", "The remaining notes are on the crystal's structure and ground state.", "A partly filled 5f shell has several states in r²SCAN, and a calculation can end in one that is up to 0.1 eV per atom above the lowest, with another gap and another ranking of the magnetic orders.", "The ground state's moments on neptunium are the spins alone, without the orbital moments that spin–orbit coupling brings. The real moments on neptunium, and their order, may be quite different, or they may vanish.", "r²SCAN puts the filled 5f levels of neptunium too high and the empty ones too low, so the real gap may be much wider than r²SCAN's.", "With spin–orbit coupling a gap in r²SCAN is usually too narrow, so it needn't be nearer the real one than the gap without.", "r²SCAN can choose the wrong magnetic order, or give one to a crystal that really has none."], "caution": "Some of these results are doubtful; see the notes after them.", "structure": {"cell": {"a": 7.098, "b": 3.444, "c": 7.343, "beta": 104.66}, "sites": [["Sr", "2e", 0.2278, 0.25, 0.1873], ["Be", "2e", 0.6016, 0.25, 0.0649], ["Np", "2e", 0.1696, 0.25, 0.6753], ["N", "2e", 0.469, 0.25, 0.8407], ["N", "2e", 0.8434, 0.25, 0.1242], ["N", "2e", 0.8682, 0.25, 0.5592]], "relaxed_in": "r²SCAN", "starting_structure": "a calculated one from the Alexandria database"}, "values": {"refractive_index_at_long_wavelengths": 2.45, "electronic_permittivity": 5.99, "refractive_index_at_589_nm": 2.63, "refractive_index_at_589_nm_by_polarisation": {"at 32° from c": 2.26, "at 47° from a": 2.73, "along b": 2.85}, "birefringence_at_long_wavelengths": 0.401, "birefringence_at_589_nm": 0.593, "abbe_number": null, "onset_of_direct_absorption_at_1_per_μm_eV": 2.75, "onset_above_band_gap_eV": 0.32, "onset_of_direct_absorption_at_10_per_μm_eV": 2.79, "direct_absorption_at_589_nm_per_μm": 0, "efficiency_of_an_ideal_solar_cell_0.5_μm_thick_by_direct_absorption_percent": 7.3}, "ground_state": {"method": "r²SCAN", "program": "dft", "energy_above_hull_meV_per_atom": null, "magnetic_order": "antiferromagnetic", "kind_of_order_is_decided_in_this_method": false}, "notes_on_the_results": {"notes": ["Every transition is moved up by 1.73 eV, which makes the least direct gap 2.66 eV, as in HSE06. The band gap in HSE06 is 2.43 eV, and without phonons nothing is absorbed between the two.", "The transition across r²SCAN's least direct gap, at Γ, is weak: its Kane energy 2|p|²/m is 0.01 eV, as a mean over polarisations. No transition at that point up to 3.0 eV higher has a mean Kane energy of 1 eV.", "Some polarisation reaches 1 per μm at 2.72 eV, and at 2.83 eV all of them do, a spread of 0.10 eV. The first polarisation lies along b and the last nearly perpendicular to the bc plane, 90° apart.", "Up to 10 eV, the mean ε₂, smoothed by 0.1 eV, has peaks of 3.4 at 2.9 eV, 5.5 at 5.1 eV, 6.2 at 6.2 eV and 4.9 at 8.9 eV.", "The mean index rises by 0.2488 from 656 to 486 nm, for an Abbe number of 6.5, which doesn't count, since the crystal absorbs at or near those wavelengths.", "Sunlight (AM1.5G) offers 7.2 mA/cm² above the band gap of 2.43 eV, of which a film 500 nm thick on a mirror, with no reflection at its front, absorbs 3.8 by direct transitions. With only the radiative loss of a perfect absorber with that gap, a film's efficiency would be 7.3%. That is as uncertain as the absorption near the edge.", "The shift exceeds the gap that it corrects, so the strength of the absorption near the edge is uncertain. Where that absorption is strong, the index is uncertain too, even at long wavelengths. In a magnet one shift for all transitions is crude, and those within an ion's own shell, which colour many such crystals, are missing. With Np, spin–orbit coupling could lower the edge by anything from almost nothing to about 1.2 eV, and no value from this spectrum is corrected for that. If p, d or f levels of Np form a band edge, spin–orbit coupling mixes them, which can brighten a weak or forbidden transition, though not one that parity forbids, and can shrink the spread between polarisations. r²SCAN misplaces the f levels of Np, so the transitions from or to them are unreliable.", "The remaining notes are on the crystal's structure and ground state.", "Against the structure on which the magnetic orders were first compared, the lowest one's relaxation strains the crystal by up to 1.4% and shifts atoms by up to 0.10 Å.", "A run with spin–orbit coupling can settle in several states, so it was started both afresh and from the saved density of a run without the coupling. The start from the density gives the values with the coupling, since it ended 50 meV per Np atom below the fresh start, which had a gap of 0.28 eV. These starts can't rule out a still lower state. Each run that read the density was on the DFT code, and its time includes a repeat of the run that saved it."]}, "run_times": {"this_property": ["HSE06 single point with band energies, 2 runs (12 atoms, 48 k-points, bands at 5 k-points, spin-polarised): 4.1 to 6.1 min each on 16 vCPUs (Intel Xeon).", "PBEsol+U single point, 2 runs (12 atoms, 18 k-points, spin-polarised): 25 to 74 s each on 4 vCPUs (Intel Xeon).", "PBEsol+U search for the lowest filling of the orbitals (12 atoms, 18 k-points, spin-polarised, light settings): 2.2 min on 4 vCPUs (Intel Xeon).", "r²SCAN single point with independent-particle optics, 2 runs (12 atoms, 640 k-points, spin-polarised): 4.6 min (1 k-point for the optics, 51 empty bands) and 20 min (72 empty bands, k·p interpolation between the k-points) on 16 vCPUs (Intel Xeon).", "Together these used 9.6 vCPU-hours."]}}